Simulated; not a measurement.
{"formula": "CdSbP", "space_group": "C2", "property": "point defect", "of": {"defect": "S on P's site"}, "method": {"name": "HSE06 supercell at one k-point, with the atoms held where r²SCAN+rVV10 left them after a search in PBEsol, and corrected for its size", "program": "VASP 6.6.1, with our DFT code for the band gap and the permittivities, and pydefect 0.10.1 for the correction"}, "notes": ["Charges from +1 to −1 were calculated, in a supercell of 48 atoms whose images lie 11.5 Å apart. There, at one mean-value k-point, away from Γ, VASP relaxed eleven defect structures with PBEsol, and then, with r²SCAN+rVV10, the best at each charge that the defect held. A relaxation stops, often at its first step in the second functional, once it is predicted to gain under 4 meV more in the first or 8 meV in the second, and that gain is counted. One that runs out of steps may have up to 50 meV left. The size correction (after Kumagai and Oba) uses a static permittivity of 19 to 24 by axis.", "VASP then ran HSE06 on three of the defect's structures and on the perfect cell, with the atoms held. Those are the states that were stable in r²SCAN or might become so, and the hybrid hasn't tested any other charge. The valence-band top is the perfect cell's highest level, moved by r²SCAN's step from its k-point to the true top, and the gap of 0.7 eV is HSE06's by our DFT code. These values leave out spin–orbit coupling, which hardly changes the ground state's gap.", "Only the nearest neighbours are listed, so longer bonds may be left out.", "A shallow level's depth isn't the hybrid's own, since the model takes its mass and permittivity from the study in r²SCAN."], "caution": "The crystal's structure or ground state is in some doubt; see the notes after the results.", "values": {"host_band_gap_eV": 0.71, "stable_charges": [1, 0], "transition_levels": [{"charges": "+1/0", "above_valence_band_eV": 0.71, "below_conduction_band_eV": 0.0, "kind": "shallow donor"}]}, "structure": {"cell": {"a": 4.75, "b": 11.494, "c": 6.212, "beta": 111.72}, "sites": [["Cd", "2a", 0, 0, 0], ["Cd", "2b", 0, 0.3053, 0.5], ["Sb", "4c", 0.0273, 0.6653, 0.7815], ["P", "4c", 0.1934, 0.358, 0.1681]], "relaxed_in": "r²SCAN+rVV10", "starting_structure": "a calculated one from the Alexandria database"}, "ground_state": {"method": "r²SCAN+rVV10", "program": "our DFT code", "energy_above_hull_meV_per_atom": 64, "magnetic_order": "none"}, "repeats": [{"of": "the study of a defect in HSE06", "report": ["Our DFT code repeated one HSE06 run for each charge that counts, on the structure that was picked from VASP's runs, with its own PAW files. Counting from the valence-band top, it has (+1/0) shallow, under 0.01 eV from the conduction-band bottom by a hydrogen-like model (shallow, under 0.01 eV from the conduction-band bottom by a hydrogen-like model). VASP's values are in brackets. Any hydrogen-like estimate comes from our DFT code's own mass. The gap, the step from the supercell's k-point to the true valence-band top and the permittivity weren't repeated. Our DFT code's orbitals weren't examined, so VASP's runs decide which states count. A shallow level is a hydrogen-like estimate, and the search for a deeper state wasn't repeated.", "VASP finds no acceptor level, and the states that our DFT code repeated give none."], "run_times": {"this_calculation": ["Our DFT code, HSE06 single point, 4 runs (48 atoms, 1 k-point): from 56 s (charged cell) to 3.1 min (spin-polarised) on 16 vCPUs, summing to 6.5 min.", "pydefect, finite-size charge corrections, 2 runs: 2 s each on 4 vCPUs (AMD EPYC).", "Our DFT code, r²SCAN+rVV10 single point with band energies (6 atoms, 180 k-points, bands at 26 k-points): 20 s on 4 vCPUs (Intel Xeon).", "Together these used 1.8 vCPU-hours."]}}], "notes_on_the_results": {"notes": ["As the Fermi level rises through the gap, the defect's charge goes from +1 to 0. (+1/0) is shallow: no deeper state of its electron was found, and a hydrogen-like model with a calculated band mass of 0.24 free-electron masses binds it by under 0.01 eV. No negative state was found to be stable in the gap (though the crossing (+1/−1) lies only 0.35 eV inside the conduction band).", "Counting from the valence-band top, the study from r²SCAN+rVV10's energies, in the same gap, has (+1/0) shallow, under 0.01 eV from the conduction-band bottom by a hydrogen-like model.", "At a charge of +1, it has 1 P at 2.16 Å and 1 Sb at 2.56 Å, where P had 1 P at 2.21 Å, 1 Sb at 2.54 Å and 2 Cd at 2.62 to 2.65 Å (of which 2 Cd are now 2.88 Å away).", "The remaining notes are on the crystal's structure and ground state.", "In r²SCAN+rVV10, a gap as narrow as this crystal's is often half the real one, or less."], "on_the_method": {"known_error": "Twenty donors' levels were 0.13 eV from measured ones on average, but the eight deeper than 0.1 eV were 0.3 off and the worst 1.2."}}, "run_times": {"this_property": ["Our DFT code, r²SCAN single point, 2 runs (6 atoms): 9 s (60 k-points) and 45 s (240 k-points) on 4 vCPUs.", "Our DFT code, r²SCAN single point with band energies, 4 runs (6 atoms, 160 k-points): from 8 s (bands at 20 k-points) to 34 s (bands at 244 k-points) on 4 vCPUs (Intel Xeon), summing to 75 s.", "Our DFT code, HSE06 single point with band energies (6 atoms, 108 k-points, bands at 7 k-points): 2.8 min on 16 vCPUs (Intel Xeon).", "Our DFT code, r²SCAN single point with band energies (6 atoms, 180 k-points, bands at 4 k-points): 12 s on 4 vCPUs (Intel Xeon).", "Our DFT code, r²SCAN DFPT Γ-point phonons, permittivity and Born charges with their ground state (6 atoms, 160 k-points, 1,089-point k-mesh for the density and further k-points of its own for the field's response): 6.4 min on 16 vCPUs (Intel Xeon).", "pydefect, finite-size charge corrections, 12 runs: 1 to 2 s each on 4 vCPUs, summing to 23 s.", "Its runs, timed or not, include those on the perfect crystal, and the semilocal search for the defect's structures."]}}